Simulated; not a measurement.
{"formula": "LiInSe2", "space_group": "I-42d", "property": "phonon spectrum", "method": {"name": "harmonic phonons by finite displacements in r²SCAN+rVV10", "program": "The DFT code for the forces and phonopy 4.13 for the dynamical matrices, with our own scripts for the force constants, their interpolation and the sums", "known_error": "In our tests of r²SCAN on insulators without moments, the highest optical frequency at Γ, without any longitudinal shift, was typically 1.3% from the measured one (91 crystals) and the entropy at 298 K 1.2% (62), with nine in ten within about 6 and 4%, but one soft polar mode was 30% too low. Those tests had phonopy's usual interpolation, and not this one, which hasn't been tested against measurement. It's least sure for the softest sound waves, which it can make too stiff or too soft, and so for the displacements, above all in layers, chains or molecules."}, "notes": ["The force constants are from frozen waves at 4 distinct wavevectors, on a superlattice that is at least 11 Å across.", "The LO–TO splitting is from Born charges and ε∞ found by perturbation theory with r²SCAN.", "The optical frequencies at Γ are without the shift of the longitudinal modes.", "The sums over the modes are given whether or not the crystal survives to each temperature, and leave out anharmonicity and thermal expansion.", "An instability between the calculated wavevectors could be missed, as could a weak one to a uniform strain.", "The Debye temperature is that of a Debye spectrum with the same mean frequency, and can lie far from the usual one, which rests on the sound waves.", "Wavevectors q are in the reciprocal axes of the conventional cell.", "The remaining notes are on the crystal's structure and ground state.", "The gap in r²SCAN+rVV10 is typically 20 to 30% too narrow, by our tests."], "values": {"has_imaginary_modes": false, "highest_frequency_cm-1": 369, "optical_frequencies_at_gamma_cm-1": [63, 63, 80, 84, 84, 90, 125, 162, 192, 202, 202, 206, 206, 211, 211, 336, 336, 340, 340, 344, 359], "highest_longitudinal_frequency_at_gamma_cm-1": 369, "frequencies_at_zone_boundary_cm-1": {"q = (1/2, 0, 1/2)": [36, 47, 55, 66, 68, 72, 88, 90, 94, 108, 156, 178, 202, 203, 212, 214, 216, 221, 335, 341, 342, 343, 347, 362], "q = (1/2, 1/2, 0)": [40, 40, 44, 44, 59, 59, 83, 83, 118, 118, 172, 172, 206, 206, 210, 210, 215, 215, 340, 340, 340, 340, 358, 358], "q = (0, 0, 1)": [46, 46, 57, 57, 66, 66, 68, 68, 98, 98, 175, 175, 208, 208, 211, 211, 220, 220, 332, 332, 352, 352, 360, 360]}, "dispersion_cm-1": {"(ζ, 0, 0)": {"ζ = 0": [0, 0, 0, 63, 63, 80, 84, 85, 90, 125, 162, 192, 202, 206, 206, 209, 211, 224, 335, 336, 340, 344, 359, 369], "ζ = 1/4*": [26, 28, 39, 65, 66, 72, 78, 89, 96, 119, 160, 185, 203, 203, 210, 212, 213, 222, 336, 338, 341, 343, 354, 367], "ζ = 1/2*": [42, 46, 47, 57, 72, 80, 87, 88, 96, 108, 157, 177, 203, 204, 212, 215, 216, 219, 334, 340, 342, 345, 347, 362], "ζ = 3/4*": [45, 47, 51, 63, 64, 73, 75, 81, 100, 101, 166, 174, 208, 208, 210, 214, 218, 219, 333, 335, 348, 350, 354, 359], "ζ = 1": [46, 46, 57, 57, 66, 66, 68, 68, 98, 98, 175, 175, 208, 208, 211, 211, 220, 220, 332, 332, 352, 352, 360, 360]}, "(ζ, ζ, 0)": {"ζ = 0": [0, 0, 0, 63, 63, 80, 84, 85, 90, 125, 162, 192, 202, 206, 206, 209, 211, 224, 335, 336, 340, 344, 359, 369], "ζ = 1/8*": [14, 23, 32, 63, 67, 73, 77, 90, 94, 122, 161, 188, 204, 205, 206, 210, 212, 224, 336, 336, 341, 344, 356, 367], "ζ = 1/4*": [27, 41, 52, 63, 64, 67, 71, 95, 96, 120, 161, 183, 203, 205, 208, 211, 214, 223, 336, 337, 342, 345, 353, 362], "ζ = 3/8*": [35, 43, 51, 53, 61, 62, 72, 91, 106, 121, 166, 178, 205, 206, 209, 212, 215, 219, 337, 338, 341, 346, 355, 356], "ζ = 1/2": [40, 40, 44, 44, 59, 59, 83, 83, 118, 118, 172, 172, 206, 206, 210, 210, 215, 215, 340, 340, 340, 340, 358, 358]}, "(0, 0, ζ)": {"ζ = 0": [0, 0, 0, 63, 63, 84, 84, 88, 90, 125, 162, 192, 202, 202, 206, 211, 211, 229, 335, 335, 340, 340, 359, 364], "ζ = 1/4*": [14, 14, 24, 63, 63, 81, 81, 86, 87, 124, 164, 189, 203, 203, 208, 211, 211, 228, 334, 334, 343, 343, 359, 364], "ζ = 1/2*": [28, 28, 46, 63, 63, 74, 74, 80, 83, 121, 167, 183, 206, 206, 211, 211, 213, 226, 333, 333, 347, 347, 359, 363], "ζ = 3/4*": [40, 40, 60, 60, 62, 68, 68, 73, 86, 112, 171, 179, 208, 208, 210, 210, 217, 223, 332, 332, 350, 350, 359, 362], "ζ = 1": [46, 46, 57, 57, 66, 66, 68, 68, 98, 98, 175, 175, 208, 208, 211, 211, 220, 220, 332, 332, 352, 352, 360, 360]}}, "density_of_states": {"bin_width_cm-1": 20, "percent_of_modes": [0, 4, 10, 14, 7, 5, 1, 1, 6, 1, 23, 2, 0, 0, 0, 0, 8, 15, 2]}, "mean_frequency_cm-1": 183, "mean_frequency_by_element_cm-1": {"Li": 331, "In": 126, "Se": 137}, "debye_temperature_of_the_mean_frequency_K": 350, "widest_gap_cm-1": 103, "branch_groups": [{"branches": 10, "range_cm-1": [0, 125], "kinetic_energy_percent": {"Se": 63, "In": 34}}, {"branches": 2, "range_cm-1": [156, 192], "kinetic_energy_percent": {"Se": 91}}, {"branches": 6, "range_cm-1": [202, 229], "kinetic_energy_percent": {"Se": 59, "In": 40}}, {"branches": 6, "range_cm-1": [332, 369], "kinetic_energy_percent": {"Li": 94}}], "zero_point_energy_meV_per_atom": 34.0, "vibrational_free_energy_meV_per_atom": {"50 K": 33, "100 K": 28, "200 K": 7, "298 K": -25, "600 K": -163, "1000 K": -406}, "vibrational_entropy_J_per_K_mol_atoms": {"50 K": 5.8, "100 K": 13.7, "200 K": 26.3, "298 K": 35.1, "600 K": 51.8, "1000 K": 64.3}, "isochoric_heat_capacity_J_per_K_mol_atoms": {"50 K": 8.4, "100 K": 14.9, "200 K": 21.0, "298 K": 22.9, "600 K": 24.4, "1000 K": 24.7}, "isochoric_specific_heat_at_298_K_J_per_g_K": 0.328, "mean_on_site_force_constant_N_per_m": {"Li": 46, "In": 146, "Se": 113}, "rms_displacement_along_one_axis_at_298_K_Å": {"Li": 0.157, "In": 0.126, "Se": 0.126}, "rms_displacement_along_one_axis_at_0_K_Å": {"Li": 0.093, "In": 0.043, "Se": 0.048}, "rms_displacement_by_axis_at_298_K_Å": {"Li": {"c": 0.159, "perpendicular to c": 0.155}, "In": {"c": 0.12, "perpendicular to c": 0.129}, "Se": {"c": 0.126, "perpendicular to c": 0.126}}}, "measured": ["Measured on LiInSe2 (Pna21): Debye temperature 265 K (calorimetric, adiabatic microcalorimetry from 2 K).", "Measured on LiInSe2 (Pna21): heat capacity 95.08 J/(mol K), or 23.77 J/(K·mol of atoms) (295 K, calorimetry).", "Measured on LiInSe2 (Pna21): heat capacity 95.08 J/(mol K) (295 K, calorimetry).", "Measured on LiInSe2 (Pna21): standard entropy 146.6 J/(mol K) (298.15 K, adiabatic calorimetry)."], "structure": {"cell": {"a": 5.948, "c": 11.687}, "sites": [["Li", "4a", 0, 0, 0], ["In", "4b", 0, 0, 0.5], ["Se", "8d", 0.241, 0.25, 0.125]], "relaxed_in": "r²SCAN+rVV10", "starting_structure": "a calculated one from the Materials Project"}, "ground_state": {"method": "r²SCAN+rVV10", "program": "dft", "energy_above_hull_meV_per_atom": 0, "magnetic_order": "none"}, "notes_on_the_results": {"notes": ["For the interpolation, each force constant, apart from the dipoles' part, which is summed by Ewald's method, is shared among its pair's periodic images, with weights that fall as the seventh power of their distance, and the shares are then adjusted to meet Born and Huang's conditions of rotational invariance and zero stress. That leaves the modes at the superlattice's own wavevectors as they were calculated.", "The zone's boundary is listed only where a wave doubles the cell. The softest mode there has 53% of its kinetic energy on In and 46% on Se.", "The dispersion's lines are in the reciprocal axes of the conventional cell, and run from Γ up to the wave that doubles the primitive cell. A point with * is interpolated, which is least sure for the lowest branches, and can make a real mode imaginary, or an imaginary one real. At ζ = 0 the longitudinal modes have their shift for that direction."]}, "run_times": {"this_property": ["r²SCAN+rVV10 single point (8 atoms, 128 k-points): 16 s on 4 vCPUs (AMD EPYC).", "r²SCAN+rVV10 single point, 31 runs: from 10 s (8 atoms, 128 k-points) to 23 s (16 atoms, 64 k-points) on 16 vCPUs (AMD EPYC), summing to 8.3 min.", "r²SCAN DFPT permittivity and Born charges with their ground state (8 atoms, 75 k-points, further k-points of its own for the field's response): 53 s on 4 vCPUs (AMD EPYC).", "phonopy, phonon spectrum and thermal properties from given force constants (8 atoms): 2 s on 4 vCPUs (AMD EPYC).", "phonopy, phonon spectrum and thermal properties from given force constants (8 atoms): 6 s on 1 vCPU (Intel Xeon).", "phonopy, phonon density of states from given force constants (8 atoms): 2 s on 1 vCPU (Intel Xeon).", "phonopy, phonon dispersion from given force constants (8 atoms): 1 s on 1 vCPU (Intel Xeon).", "Together these used 2.3 vCPU-hours."]}}